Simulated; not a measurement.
{"subject": "A step of wet etching: the Si–N bond of Si(NH₂)₃–NHCH₃, attacked in water by H₃PO₄, with 3 further water molecules", "context": "The cluster is a free molecule that stands for one site of SiCN, with no lattice to hold it. The etchant is met in hot phosphoric acid. Clusters and etchants are crossed systematically, so this needn't be a workable etch, and one step's rate isn't a film's etch rate.", "cluster_smiles": "C[NH:2][Si:1](N)(N)N", "etchant_smiles": "[OH:3]P(O)(O)=O", "numbered_atoms": "1 is the centre, 2 leaves it, and 3 or an atom like it attacks. Protons on N, O, S and halogens are free to move, so the names are of the starting forms.", "total_charge": 0, "method": {"search": "A learned potential (OrbMol-v2), with a correction for the solvent that we fitted to DFT, searched at random for the complexes, intermediates and saddles, with protons passing directly or by way of the other molecules. It kept only paths on which the named etchant breaks the named bond, though a water may bind the centre too, and which leave the cluster's other bonds whole. So an attack by another of the molecules, on another bond or on a capping group may be faster. Most of that search ran on a quicker network that we taught to copy the potential, which then refined the lowest. All structures are closed shells, so no path by way of radicals, or of the solid's own electrons and holes, was searched.", "structures_and_vibrations": "B3LYP-D4 in PySCF, in a C-PCM continuum of water with SMD's radii (but at least 2 Å for metals), then converged the lowest candidates, followed each saddle downhill to both its ends by relaxations in short steps, and gave the vibrations, by differences of its forces. Its basis is def2-SVP on H to F, and def2-TZVP on heavier atoms without the main groups' f functions, with diffuse functions on N, chalcogens and halogens. Every structure, vibration and energy here is from DFT or beyond. ", "energies": "Final energies are single points by PySCF, in the def2-TZVPD basis with density fitting, in SMD's continuum of water at 25 °C, with SMD18's radii for Br and I and at least 2 Å for each metal. Elements past Kr have def2's scalar-relativistic core potentials, and there is no other relativity, no spin–orbit coupling and no counterpoise correction. The second continuum is C-PCM, with 1.2 times the van der Waals radii (1.32 Å for H, and at least 2.4 Å for metals) and no surface tensions. The values in a vacuum are on the same structures. There most ions with two or more negative charges don't bind their last electrons, which only the basis holds in. CCSD(T) is a composite estimate of its basis limit in a vacuum, with ωB97M-V's solvation energy added: Hartree–Fock in quadruple zeta, MP2's correlation extrapolated from triple and quadruple zeta (both by PySCF), and Psi4's DLPNO-CCSD(T) less its local MP2 in triple zeta, with its normal cut-offs, but for a tight one on pairs and looser ones on triples. The bases are jun-cc-pV(n+d)Z for H, B to F and Al to Cl, cc-pwCVnZ for the d block, and aug-cc-pwCVnZ less its highest diffuse shell for the heavier p block, with core potentials from Cu on. The d block's outer cores and the heavier p block's d shells are correlated, and other cores are frozen. On 14 small reactions of ours, the local approximation was 0.014 eV (0.6% of their mean size) from canonical CCSD(T) on average, and at most 0.04 eV (3%), and bound every complex a little too weakly.", "charges_and_bond_orders": "Charges, Wiberg's bond orders (both in intrinsic atomic orbitals) and frontier levels are ωB97M-V's in SMD. Atoms are numbered by their lines in that point's own structure, and angles are in degrees.", "free_energies": "A free energy adds to each method's energy the zero-point and thermal terms of a rigid rotor and harmonic oscillator, with Grimme's free-rotor entropy for soft modes, at 1 mol/L. Each state is the lowest arrangement that was found for it, with no symmetry number or entropy of conformers, so values are for one bond. Changes of conformer and of hydrogen bonds, the moves of protons away from an intermediate's centre or within the reactants' and products' complexes, and a metal's uptake of water are all taken to be fast.", "barriers_and_rates": "The barrier is the largest rise in free energy along the path, from the separate reactants, their complex, or any intermediate that is reached before that rise's top. B3LYP-D4, with estimated thermal terms, judges which minima off the path are so reached. But where such a minimum seemed deep enough to raise the barrier, and its way in lay within about 30 kJ/mol of that top, ωB97M-V at 25 °C settles it for all methods. Every method's barrier is along the path that is lowest by ωB97M-V, which needn't be its own lowest. Rates are Eyring's, with no tunnelling or recrossing. The continuum is that of pure water at 25 °C at every temperature, which is a rough stand-in for a hot or concentrated bath, and its own entropy is counted in the energy. Bringing molecules together costs a gas's entropy here, so a barrier from the separate reactants probably grows too fast with temperature, by roughly 15 kJ/mol in 100 K, and these rates give no reliable activation energy."}, "known_errors": "These calculations missed their check against measurements, in every method. On 31 measured rates of molecules in water, ωB97M-V's barriers are 13 kJ/mol (17%) off on average, which is over a hundredfold in rate. It orders 49 of 53 clearly different pairs of molecules' rates rightly, but its differences are about as far off as the measured ones are large. Against 19 etch rates of Si, Ge and their compounds, each taken as one site's barrier, it's 27 kJ/mol (30%) off, and orders only 16 of 21 clear pairs rightly, so it doesn't predict selectivities. Its 22 activation energies are 30 kJ/mol (51%) too low on average. No molecule tested an oxidation, fluoride's attack on Si, or any bond of Si or Ge but Si–O, and nothing tested HfO₂, ZrO₂, a low-k film or any III–V compound but AlN. For Si–N bonds, ωB97M-V's barriers are 38 kJ/mol (40%) too low on average against six etch rates of silicon nitride, and they wrongly make it faster than silica in dilute HF. In our own tests, three new searches in place of the one, with an earlier and less thorough way of following them up, moved 102 barriers by 4 kJ/mol (6%) on average, 13 of them by over 10, and by at most 26. Converging and vibrating the structures again in a triple-zeta basis on every atom moved 21 smaller cases' barriers by 1.2 kJ/mol (1.4%) on average, and by at most 4. The forces leave out the grid's response. Adding it, on a finer grid, moved 34 structures' free energies by 0.3 kJ/mol on average (0.4% of a typical barrier), and by at most 3.", "separate_reactants": {"about": "The zero of every level is the cluster alone at 1 mol/L, and the etchant together with its waters at 1 mol/L, each in the continuum.", "cluster": {"centre": "Si3", "centre's_charge": 1.72, "centre's_neighbours": [{"atoms": "Si3–N2", "group": "NH(C), which leaves", "length_ang": 1.722, "bond_order": 0.78, "charge": -0.88, "hydrogen_bonds_accepted": 0}, {"atoms": "Si3–N4", "group": "NH₂", "length_ang": 1.725, "bond_order": 0.8, "charge": -1.06, "hydrogen_bonds_accepted": 0, "angle_from_the_leaving_atom": 103}, {"atoms": "Si3–N5", "group": "NH₂", "length_ang": 1.723, "bond_order": 0.8, "charge": -1.06, "hydrogen_bonds_accepted": 0, "angle_from_the_leaving_atom": 105}, {"atoms": "Si3–N6", "group": "NH₂", "length_ang": 1.726, "bond_order": 0.79, "charge": -1.06, "hydrogen_bonds_accepted": 0, "angle_from_the_leaving_atom": 122}], "highest_filled_eV": -8.701, "lowest_empty_eV": 0.886}, "etchant_with_its_waters": {"molecules": "H₃PO₄ + 3 H₂O", "highest_filled_eV": -11.023, "imaginary_modes_counted_as_real_per_cm": ["14i"]}}, "mechanism": "associative: the centre takes a new group, and the bond breaks afterwards", "lowest_path_found": [{"point": "the reactants' complex", "molecules": "SiCH₁₁N₄⁺ + H₂PO₄⁻ + 3 H₂O", "free_energy_at_25_C_kJ_per_mol": {"ωB97M-V": -27.9, "PBE0-D3(BJ)": -39.0, "r²SCAN-D4": -38.6, "LC-ωPBE-D3(BJ)": -34.3, "ωB97M-V in C-PCM": -23.3}, "energy_without_thermal_terms_by_ωB97M-V_kJ_per_mol": -99.7, "centre": "Si3", "centre's_charge": 1.78, "centre's_neighbours": [{"atoms": "Si3–N2", "group": "NH₂(C), which leaves", "length_ang": 1.857, "bond_order": 0.52, "charge": -0.66, "hydrogen_bonds_accepted": 0}, {"atoms": "Si3–N4", "group": "NH₂", "length_ang": 1.682, "bond_order": 0.89, "charge": -1.05, "hydrogen_bonds_accepted": 0, "angle_from_the_leaving_atom": 109}, {"atoms": "Si3–N5", "group": "NH₂", "length_ang": 1.723, "bond_order": 0.8, "charge": -1.0, "hydrogen_bonds_accepted": 1, "angle_from_the_leaving_atom": 99}, {"atoms": "Si3–N6", "group": "NH₂", "length_ang": 1.689, "bond_order": 0.88, "charge": -1.05, "hydrogen_bonds_accepted": 0, "angle_from_the_leaving_atom": 110}]}, {"point": "saddle 1", "what": "Between the two ends of its descents, Si3–O11 forms and H26 moves from O9 to N5.", "unstable_mode_per_cm": "36i", "that_mode_mostly_changes": ["Si3–O11"], "free_energy_at_25_C_kJ_per_mol": {"ωB97M-V": -6.2, "PBE0-D3(BJ)": -12.3, "r²SCAN-D4": -13.9, "LC-ωPBE-D3(BJ)": -11.4, "ωB97M-V in C-PCM": 7.0}, "energy_without_thermal_terms_by_ωB97M-V_kJ_per_mol": -82.1, "centre": "Si3", "centre's_charge": 1.75, "centre's_neighbours": [{"atoms": "Si3–N2", "group": "NH₂(C), which leaves", "length_ang": 1.886, "bond_order": 0.52, "charge": -0.63, "hydrogen_bonds_accepted": 0}, {"atoms": "Si3–N4", "group": "NH₂", "length_ang": 1.692, "bond_order": 0.89, "charge": -1.03, "hydrogen_bonds_accepted": 0, "angle_from_the_leaving_atom": 98}, {"atoms": "Si3–N5", "group": "NH₂", "length_ang": 1.723, "bond_order": 0.78, "charge": -1.0, "hydrogen_bonds_accepted": 1, "angle_from_the_leaving_atom": 104}, {"atoms": "Si3–N6", "group": "NH₂", "length_ang": 1.717, "bond_order": 0.81, "charge": -1.01, "hydrogen_bonds_accepted": 1, "angle_from_the_leaving_atom": 100}, {"atoms": "Si3–O11", "group": "O(P)", "length_ang": 2.681, "bond_order": 0.1, "charge": -1.05, "hydrogen_bonds_accepted": 1, "angle_from_the_leaving_atom": 170}], "other_imaginary_modes_counted_as_real_per_cm": ["13i"]}, {"point": "intermediate 1", "what": "an adduct", "molecules": "SiCH₁₃PN₄O₄ + 3 H₂O", "free_energy_at_25_C_kJ_per_mol": {"ωB97M-V": -90.3, "PBE0-D3(BJ)": -96.4, "r²SCAN-D4": -100.0, "LC-ωPBE-D3(BJ)": -98.1, "ωB97M-V in C-PCM": -80.9}, "energy_without_thermal_terms_by_ωB97M-V_kJ_per_mol": -181.5, "centre": "Si3", "centre's_charge": 1.73, "centre's_neighbours": [{"atoms": "Si3–N2", "group": "NH₂(C), which leaves", "length_ang": 1.974, "bond_order": 0.45, "charge": -0.62, "hydrogen_bonds_accepted": 0}, {"atoms": "Si3–N4", "group": "NH₂", "length_ang": 1.742, "bond_order": 0.76, "charge": -1.0, "hydrogen_bonds_accepted": 1, "angle_from_the_leaving_atom": 91}, {"atoms": "Si3–N5", "group": "NH₃", "length_ang": 1.955, "bond_order": 0.46, "charge": -0.77, "hydrogen_bonds_accepted": 0, "angle_from_the_leaving_atom": 176}, {"atoms": "Si3–N6", "group": "NH₂", "length_ang": 1.707, "bond_order": 0.85, "charge": -1.03, "hydrogen_bonds_accepted": 0, "angle_from_the_leaving_atom": 92}, {"atoms": "Si3–O10", "group": "O(P)", "length_ang": 1.68, "bond_order": 0.62, "charge": -0.99, "hydrogen_bonds_accepted": 0, "angle_from_the_leaving_atom": 86}]}, {"point": "saddle 2", "what": "Between the two ends of its descents, H25 moves from O7 to N5.", "unstable_mode_per_cm": "1104i", "that_mode_mostly_changes": ["N5–H25", "O7–H25"], "free_energy_at_25_C_kJ_per_mol": {"ωB97M-V": -61.1, "PBE0-D3(BJ)": -73.4, "r²SCAN-D4": -79.2, "LC-ωPBE-D3(BJ)": -74.4, "ωB97M-V in C-PCM": -44.0}, "energy_without_thermal_terms_by_ωB97M-V_kJ_per_mol": -143.7, "centre": "Si3", "centre's_charge": 1.74, "centre's_neighbours": [{"atoms": "Si3–N2", "group": "NH₂(C), which leaves", "length_ang": 1.936, "bond_order": 0.48, "charge": -0.63, "hydrogen_bonds_accepted": 0}, {"atoms": "Si3–N4", "group": "NH₃", "length_ang": 1.98, "bond_order": 0.45, "charge": -0.77, "hydrogen_bonds_accepted": 0, "angle_from_the_leaving_atom": 178}, {"atoms": "Si3–N5", "group": "NH₂", "length_ang": 1.803, "bond_order": 0.63, "charge": -0.9, "hydrogen_bonds_accepted": 1, "angle_from_the_leaving_atom": 91}, {"atoms": "Si3–N6", "group": "NH₂", "length_ang": 1.693, "bond_order": 0.92, "charge": -1.01, "hydrogen_bonds_accepted": 0, "angle_from_the_leaving_atom": 92}, {"atoms": "Si3–O10", "group": "O(P)", "length_ang": 1.677, "bond_order": 0.65, "charge": -1.01, "hydrogen_bonds_accepted": 0, "angle_from_the_leaving_atom": 89}], "other_changing_bonds": [{"atoms": "N5–H25", "length_ang": 1.302, "bond_order": 0.42}, {"atoms": "O7–H25", "length_ang": 1.226, "bond_order": 0.42}]}, {"point": "intermediate 2", "what": "an adduct", "molecules": "SiCH₁₃PN₄O₄ + 3 H₂O", "free_energy_at_25_C_kJ_per_mol": {"ωB97M-V": -72.6, "PBE0-D3(BJ)": -78.8, "r²SCAN-D4": -83.9, "LC-ωPBE-D3(BJ)": -83.9, "ωB97M-V in C-PCM": -51.3}, "energy_without_thermal_terms_by_ωB97M-V_kJ_per_mol": -168.7, "centre": "Si3", "centre's_charge": 1.75, "centre's_neighbours": [{"atoms": "Si3–N2", "group": "NH₂(C), which leaves", "length_ang": 1.866, "bond_order": 0.53, "charge": -0.64, "hydrogen_bonds_accepted": 0}, {"atoms": "Si3–N4", "group": "NH₃", "length_ang": 1.956, "bond_order": 0.47, "charge": -0.77, "hydrogen_bonds_accepted": 0, "angle_from_the_leaving_atom": 88}, {"atoms": "Si3–N5", "group": "NH₂", "length_ang": 1.693, "bond_order": 0.91, "charge": -1.02, "hydrogen_bonds_accepted": 0, "angle_from_the_leaving_atom": 120}, {"atoms": "Si3–N6", "group": "NH₃", "length_ang": 1.928, "bond_order": 0.49, "charge": -0.77, "hydrogen_bonds_accepted": 0, "angle_from_the_leaving_atom": 91}, {"atoms": "Si3–O10", "group": "O(P)", "length_ang": 1.638, "bond_order": 0.72, "charge": -1.0, "hydrogen_bonds_accepted": 0, "angle_from_the_leaving_atom": 110}]}, {"point": "saddle 3", "what": "Between the two ends of its descents, Si3–O9 forms.", "unstable_mode_per_cm": "162i", "that_mode_mostly_changes": ["Si3–O9"], "free_energy_at_25_C_kJ_per_mol": {"ωB97M-V": -52.8, "PBE0-D3(BJ)": -55.5, "r²SCAN-D4": -60.8, "LC-ωPBE-D3(BJ)": -64.3, "ωB97M-V in C-PCM": -28.1}, "energy_without_thermal_terms_by_ωB97M-V_kJ_per_mol": -149.6, "centre": "Si3", "centre's_charge": 1.72, "centre's_neighbours": [{"atoms": "Si3–N2", "group": "NH₂(C), which leaves", "length_ang": 1.931, "bond_order": 0.49, "charge": -0.61, "hydrogen_bonds_accepted": 0}, {"atoms": "Si3–N4", "group": "NH₃", "length_ang": 1.933, "bond_order": 0.49, "charge": -0.76, "hydrogen_bonds_accepted": 0, "angle_from_the_leaving_atom": 86}, {"atoms": "Si3–N5", "group": "NH₂", "length_ang": 1.709, "bond_order": 0.83, "charge": -1.04, "hydrogen_bonds_accepted": 0, "angle_from_the_leaving_atom": 107}, {"atoms": "Si3–N6", "group": "NH₃", "length_ang": 1.923, "bond_order": 0.51, "charge": -0.76, "hydrogen_bonds_accepted": 0, "angle_from_the_leaving_atom": 87}, {"atoms": "Si3–O9", "group": "O(P)", "length_ang": 2.396, "bond_order": 0.17, "charge": -1.08, "hydrogen_bonds_accepted": 1, "angle_from_the_leaving_atom": 75}, {"atoms": "Si3–O10", "group": "O(P)", "length_ang": 1.703, "bond_order": 0.63, "charge": -1.01, "hydrogen_bonds_accepted": 0, "angle_from_the_leaving_atom": 143}]}, {"point": "intermediate 3", "what": "an adduct", "molecules": "SiCH₁₃PN₄O₄ + 3 H₂O", "free_energy_at_25_C_kJ_per_mol": {"ωB97M-V": -85.7, "PBE0-D3(BJ)": -87.9, "r²SCAN-D4": -91.0, "LC-ωPBE-D3(BJ)": -97.8, "ωB97M-V in C-PCM": -66.5}, "energy_without_thermal_terms_by_ωB97M-V_kJ_per_mol": -184.0, "centre": "Si3", "centre's_charge": 1.7, "centre's_neighbours": [{"atoms": "Si3–N2", "group": "NH₂(C), which leaves", "length_ang": 1.969, "bond_order": 0.45, "charge": -0.61, "hydrogen_bonds_accepted": 0}, {"atoms": "Si3–N4", "group": "NH₃", "length_ang": 1.948, "bond_order": 0.47, "charge": -0.76, "hydrogen_bonds_accepted": 0, "angle_from_the_leaving_atom": 87}, {"atoms": "Si3–N5", "group": "NH₂", "length_ang": 1.752, "bond_order": 0.75, "charge": -1.05, "hydrogen_bonds_accepted": 0, "angle_from_the_leaving_atom": 99}, {"atoms": "Si3–N6", "group": "NH₃", "length_ang": 1.947, "bond_order": 0.47, "charge": -0.76, "hydrogen_bonds_accepted": 0, "angle_from_the_leaving_atom": 88}, {"atoms": "Si3–O9", "group": "O(P)", "length_ang": 1.833, "bond_order": 0.48, "charge": -1.0, "hydrogen_bonds_accepted": 1, "angle_from_the_leaving_atom": 84}, {"atoms": "Si3–O10", "group": "O(P)", "length_ang": 1.805, "bond_order": 0.51, "charge": -1.03, "hydrogen_bonds_accepted": 0, "angle_from_the_leaving_atom": 161}]}, {"point": "saddle 4", "what": "Between the two ends of its descents, Si3–N2 breaks.", "unstable_mode_per_cm": "109i", "that_mode_mostly_changes": ["N2–Si3"], "free_energy_at_25_C_kJ_per_mol": {"ωB97M-V": -44.1, "PBE0-D3(BJ)": -46.6, "r²SCAN-D4": -49.9, "LC-ωPBE-D3(BJ)": -50.7, "ωB97M-V in C-PCM": -31.7}, "energy_without_thermal_terms_by_ωB97M-V_kJ_per_mol": -126.6, "centre": "Si3", "centre's_charge": 1.76, "centre's_neighbours": [{"atoms": "Si3–N2", "group": "NH₂(C), which leaves", "length_ang": 2.936, "bond_order": 0.08, "charge": -0.68, "hydrogen_bonds_accepted": 0}, {"atoms": "Si3–N4", "group": "NH₃", "length_ang": 1.872, "bond_order": 0.52, "charge": -0.78, "hydrogen_bonds_accepted": 0, "angle_from_the_leaving_atom": 167}, {"atoms": "Si3–N5", "group": "NH₂", "length_ang": 1.706, "bond_order": 0.86, "charge": -1.03, "hydrogen_bonds_accepted": 0, "angle_from_the_leaving_atom": 80}, {"atoms": "Si3–N6", "group": "NH₃", "length_ang": 1.896, "bond_order": 0.5, "charge": -0.77, "hydrogen_bonds_accepted": 0, "angle_from_the_leaving_atom": 76}, {"atoms": "Si3–O7", "group": "O(P)", "length_ang": 1.736, "bond_order": 0.6, "charge": -0.98, "hydrogen_bonds_accepted": 1, "angle_from_the_leaving_atom": 73}, {"atoms": "Si3–O10", "group": "O(P)", "length_ang": 1.789, "bond_order": 0.54, "charge": -1.02, "hydrogen_bonds_accepted": 0, "angle_from_the_leaving_atom": 97}]}, {"point": "the products' complex", "molecules": "SiH₉PN₃O₅⁻ + CH₆N⁺ + 2 H₂O", "free_energy_at_25_C_kJ_per_mol": {"ωB97M-V": -145.0, "PBE0-D3(BJ)": -149.5, "r²SCAN-D4": -159.1, "LC-ωPBE-D3(BJ)": -154.7, "ωB97M-V in C-PCM": -127.6}, "energy_without_thermal_terms_by_ωB97M-V_kJ_per_mol": -239.0, "centre": "Si3", "centre's_charge": 1.79, "centre's_neighbours": [{"atoms": "Si3–N2", "group": "NH₃(C), which leaves", "length_ang": 4.04, "bond_order": 0, "charge": -0.47, "hydrogen_bonds_accepted": 0}, {"atoms": "Si3–N4", "group": "NH₃", "length_ang": 1.947, "bond_order": 0.45, "charge": -0.77, "hydrogen_bonds_accepted": 0}, {"atoms": "Si3–N5", "group": "NH₂", "length_ang": 1.708, "bond_order": 0.83, "charge": -1.04, "hydrogen_bonds_accepted": 0}, {"atoms": "Si3–N6", "group": "NH₃", "length_ang": 1.952, "bond_order": 0.46, "charge": -0.77, "hydrogen_bonds_accepted": 0}, {"atoms": "Si3–O10", "group": "O(P)", "length_ang": 1.665, "bond_order": 0.66, "charge": -1.01, "hydrogen_bonds_accepted": 0}, {"atoms": "Si3–O13", "group": "OH", "length_ang": 1.671, "bond_order": 0.71, "charge": -0.92, "hydrogen_bonds_accepted": 0}]}], "another_path": {"mechanism": "associative: the centre takes a new group, and the bond breaks afterwards", "points": ["the reactants' complex", "saddle 1", "intermediate 1", "saddle 2", "intermediate 2", {"point": "saddle 5", "what": "Between the two ends of its descents, Si3–O13 forms.", "unstable_mode_per_cm": "96i", "that_mode_mostly_changes": ["Si3–O13"], "free_energy_at_25_C_kJ_per_mol": {"ωB97M-V": -41.1, "PBE0-D3(BJ)": -43.9, "r²SCAN-D4": -50.3, "LC-ωPBE-D3(BJ)": -50.7, "ωB97M-V in C-PCM": -20.9}, "energy_without_thermal_terms_by_ωB97M-V_kJ_per_mol": -138.5, "centre": "Si3", "centre's_charge": 1.73, "centre's_neighbours": [{"atoms": "Si3–N2", "group": "NH₂(C), which leaves", "length_ang": 1.886, "bond_order": 0.52, "charge": -0.63, "hydrogen_bonds_accepted": 0}, {"atoms": "Si3–N4", "group": "NH₃", "length_ang": 1.933, "bond_order": 0.49, "charge": -0.76, "hydrogen_bonds_accepted": 0, "angle_from_the_leaving_atom": 91}, {"atoms": "Si3–N5", "group": "NH₂", "length_ang": 1.717, "bond_order": 0.85, "charge": -1.02, "hydrogen_bonds_accepted": 0, "angle_from_the_leaving_atom": 107}, {"atoms": "Si3–N6", "group": "NH₃", "length_ang": 1.927, "bond_order": 0.49, "charge": -0.76, "hydrogen_bonds_accepted": 0, "angle_from_the_leaving_atom": 94}, {"atoms": "Si3–O10", "group": "O(P)", "length_ang": 1.675, "bond_order": 0.67, "charge": -1.0, "hydrogen_bonds_accepted": 0, "angle_from_the_leaving_atom": 97}, {"atoms": "Si3–O13", "group": "OH₂", "length_ang": 2.589, "bond_order": 0.12, "charge": -0.78, "hydrogen_bonds_accepted": 0, "angle_from_the_leaving_atom": 171}]}, {"point": "intermediate 4", "what": "an adduct", "molecules": "SiCH₁₅PN₄O₅ + 2 H₂O", "free_energy_at_25_C_kJ_per_mol": {"ωB97M-V": -57.0, "PBE0-D3(BJ)": -61.3, "r²SCAN-D4": -68.4, "LC-ωPBE-D3(BJ)": -70.1, "ωB97M-V in C-PCM": -35.2}, "energy_without_thermal_terms_by_ωB97M-V_kJ_per_mol": -160.8, "centre": "Si3", "centre's_charge": 1.71, "centre's_neighbours": [{"atoms": "Si3–N2", "group": "NH₂(C), which leaves", "length_ang": 1.963, "bond_order": 0.46, "charge": -0.61, "hydrogen_bonds_accepted": 0}, {"atoms": "Si3–N4", "group": "NH₃", "length_ang": 1.939, "bond_order": 0.49, "charge": -0.76, "hydrogen_bonds_accepted": 0, "angle_from_the_leaving_atom": 89}, {"atoms": "Si3–N5", "group": "NH₂", "length_ang": 1.767, "bond_order": 0.74, "charge": -1.05, "hydrogen_bonds_accepted": 0, "angle_from_the_leaving_atom": 99}, {"atoms": "Si3–N6", "group": "NH₃", "length_ang": 1.94, "bond_order": 0.48, "charge": -0.76, "hydrogen_bonds_accepted": 0, "angle_from_the_leaving_atom": 91}, {"atoms": "Si3–O10", "group": "O(P)", "length_ang": 1.716, "bond_order": 0.59, "charge": -1.02, "hydrogen_bonds_accepted": 0, "angle_from_the_leaving_atom": 88}, {"atoms": "Si3–O13", "group": "OH₂", "length_ang": 1.903, "bond_order": 0.4, "charge": -0.7, "hydrogen_bonds_accepted": 0, "angle_from_the_leaving_atom": 172}]}, {"point": "saddle 6", "what": "Between the two ends of its descents, H29 moves from O12 to O7 and H30 moves from O13 to O12.", "unstable_mode_per_cm": "768i", "that_mode_mostly_changes": ["O13–H30", "O12–H30"], "free_energy_at_25_C_kJ_per_mol": {"ωB97M-V": -62.6, "PBE0-D3(BJ)": -72.1, "r²SCAN-D4": -82.2, "LC-ωPBE-D3(BJ)": -79.2, "ωB97M-V in C-PCM": -43.5}, "energy_without_thermal_terms_by_ωB97M-V_kJ_per_mol": -151.5, "note": "By ωB97M-V, with the thermal terms, it lies under a neighbouring minimum, and so is no barrier from that side.", "centre": "Si3", "centre's_charge": 1.71, "centre's_neighbours": [{"atoms": "Si3–N2", "group": "NH₂(C), which leaves", "length_ang": 1.999, "bond_order": 0.44, "charge": -0.61, "hydrogen_bonds_accepted": 0}, {"atoms": "Si3–N4", "group": "NH₃", "length_ang": 1.942, "bond_order": 0.48, "charge": -0.77, "hydrogen_bonds_accepted": 0, "angle_from_the_leaving_atom": 88}, {"atoms": "Si3–N5", "group": "NH₂", "length_ang": 1.779, "bond_order": 0.72, "charge": -1.05, "hydrogen_bonds_accepted": 0, "angle_from_the_leaving_atom": 97}, {"atoms": "Si3–N6", "group": "NH₃", "length_ang": 1.951, "bond_order": 0.47, "charge": -0.75, "hydrogen_bonds_accepted": 0, "angle_from_the_leaving_atom": 88}, {"atoms": "Si3–O10", "group": "O(P)", "length_ang": 1.729, "bond_order": 0.57, "charge": -1.02, "hydrogen_bonds_accepted": 0, "angle_from_the_leaving_atom": 86}, {"atoms": "Si3–O13", "group": "OH", "length_ang": 1.811, "bond_order": 0.49, "charge": -0.78, "hydrogen_bonds_accepted": 1, "angle_from_the_leaving_atom": 171}], "other_changing_bonds": [{"atoms": "O7–H29", "length_ang": 1.382, "bond_order": 0.28}, {"atoms": "O12–H29", "length_ang": 1.088, "bond_order": 0.56}, {"atoms": "O12–H30", "length_ang": 1.192, "bond_order": 0.44}, {"atoms": "O13–H30", "length_ang": 1.225, "bond_order": 0.4}]}, {"point": "intermediate 5", "what": "an adduct", "molecules": "SiCH₁₅PN₄O₅ + 2 H₂O", "free_energy_at_25_C_kJ_per_mol": {"ωB97M-V": -102.6, "PBE0-D3(BJ)": -105.1, "r²SCAN-D4": -112.5, "LC-ωPBE-D3(BJ)": -112.9, "ωB97M-V in C-PCM": -89.3}, "energy_without_thermal_terms_by_ωB97M-V_kJ_per_mol": -204.0, "centre": "Si3", "centre's_charge": 1.72, "centre's_neighbours": [{"atoms": "Si3–N2", "group": "NH₂(C), which leaves", "length_ang": 1.993, "bond_order": 0.44, "charge": -0.6, "hydrogen_bonds_accepted": 0}, {"atoms": "Si3–N4", "group": "NH₃", "length_ang": 1.953, "bond_order": 0.46, "charge": -0.76, "hydrogen_bonds_accepted": 0, "angle_from_the_leaving_atom": 171}, {"atoms": "Si3–N5", "group": "NH₃", "length_ang": 1.986, "bond_order": 0.45, "charge": -0.75, "hydrogen_bonds_accepted": 0, "angle_from_the_leaving_atom": 85}, {"atoms": "Si3–N6", "group": "NH₂", "length_ang": 1.812, "bond_order": 0.66, "charge": -0.99, "hydrogen_bonds_accepted": 1, "angle_from_the_leaving_atom": 95}, {"atoms": "Si3–O10", "group": "O(P)", "length_ang": 1.756, "bond_order": 0.54, "charge": -1.01, "hydrogen_bonds_accepted": 0, "angle_from_the_leaving_atom": 84}, {"atoms": "Si3–O13", "group": "OH", "length_ang": 1.73, "bond_order": 0.61, "charge": -0.95, "hydrogen_bonds_accepted": 0, "angle_from_the_leaving_atom": 94}]}, {"point": "saddle 7", "what": "Between the two ends of its descents, Si3–N2 breaks.", "unstable_mode_per_cm": "131i", "that_mode_mostly_changes": ["N2–Si3"], "free_energy_at_25_C_kJ_per_mol": {"ωB97M-V": -71.8, "PBE0-D3(BJ)": -72.2, "r²SCAN-D4": -79.9, "LC-ωPBE-D3(BJ)": -77.0, "ωB97M-V in C-PCM": -58.6}, "energy_without_thermal_terms_by_ωB97M-V_kJ_per_mol": -165.8, "centre": "Si3", "centre's_charge": 1.76, "centre's_neighbours": [{"atoms": "Si3–N2", "group": "NH₂(C), which leaves", "length_ang": 2.761, "bond_order": 0.12, "charge": -0.67, "hydrogen_bonds_accepted": 0}, {"atoms": "Si3–N4", "group": "NH₃", "length_ang": 1.936, "bond_order": 0.48, "charge": -0.77, "hydrogen_bonds_accepted": 0, "angle_from_the_leaving_atom": 84}, {"atoms": "Si3–N5", "group": "NH₂", "length_ang": 1.747, "bond_order": 0.79, "charge": -0.99, "hydrogen_bonds_accepted": 1, "angle_from_the_leaving_atom": 79}, {"atoms": "Si3–N6", "group": "NH₃", "length_ang": 1.96, "bond_order": 0.45, "charge": -0.75, "hydrogen_bonds_accepted": 0, "angle_from_the_leaving_atom": 90}, {"atoms": "Si3–O10", "group": "O(P)", "length_ang": 1.677, "bond_order": 0.63, "charge": -1.0, "hydrogen_bonds_accepted": 0, "angle_from_the_leaving_atom": 175}, {"atoms": "Si3–O13", "group": "OH", "length_ang": 1.698, "bond_order": 0.65, "charge": -0.88, "hydrogen_bonds_accepted": 1, "angle_from_the_leaving_atom": 75}]}, "the products' complex"]}, "net_reaction": {"about": "That bond's reaction with the neutral reagent, between separate molecules in the continuum with no explicit water, each at 1 mol/L but for water, which is pure. The form of N[Si](N)(N)OP(=O)(O)O that is used has NH₃(Si) and O(P) in place of the named form's NH₂(Si) and OH(P), since none was found that is clearly lower by ωB97M-V. Against eight measured equilibria, ωB97M-V's net reactions are 28 kJ/mol (109%) too favourable for the four in which HF replaces a borate's OH, and 6 (47%) off on average for the rest.", "smiles": "CN[Si](N)(N)N + O=P(O)(O)O >> CN + N[Si](N)(N)OP(=O)(O)O", "free_energy_at_25_C_kJ_per_mol": {"ωB97M-V": -91.6, "PBE0-D3(BJ)": -94.1, "r²SCAN-D4": -97.1, "LC-ωPBE-D3(BJ)": -96.5, "CCSD(T)": -90.8, "ωB97M-V in C-PCM": -76.5}, "energy_without_thermal_terms_by_ωB97M-V_kJ_per_mol": -108.1}, "other_saddles_or_held_points": {"about": "These are the structures' own B3LYP-D4 energies, with no thermal terms, above the reactants' complex. None is on the paths above.", "list": [{"between": ["the products' complex", "an adduct"], "is_a_saddle": true, "energy_kJ_per_mol": -47.9, "changing_bonds_ang": ["N–Si 3.11"]}, {"between": ["intermediate 5", "an adduct"], "is_a_saddle": true, "energy_kJ_per_mol": -38.2, "changing_bonds_ang": ["N–H 3.73"]}, {"between": ["intermediate 5", "intermediate 2"], "is_a_saddle": true, "energy_kJ_per_mol": -22.4, "changing_bonds_ang": ["Si–O 2.92"]}, {"between": ["the products' complex", "an adduct"], "is_a_saddle": true, "energy_kJ_per_mol": 27.3, "changing_bonds_ang": ["N–Si 2.92"]}, {"between": ["the reactants' complex", "an adduct"], "is_a_saddle": true, "energy_kJ_per_mol": 81.2, "changing_bonds_ang": ["Si–O 2.49"]}]}, "starts_in_the_search": 8653, "series": ["Si(NH₂)₃ bound to N, in which what changes is the group that leaves", "Si(NH₂)₃–NHCH₃ with each etchant"], "structures_ang": {"the separate cluster": ["C -0.129 0.070 -2.218", "N -0.787 -0.070 -0.924", "Si -0.016 -0.029 0.616", "N -1.343 -0.148 1.712", "N 1.010 1.353 0.548", "N 1.052 -1.277 1.146", "H -0.829 0.451 -2.980", "H 0.296 -0.878 -2.601", "H 0.699 0.791 -2.144", "H -1.630 -0.639 -0.977", "H -1.158 -0.276 2.704", "H -2.163 0.440 1.578", "H 1.666 1.537 1.304", "H 0.668 2.224 0.150", "H 0.682 -2.203 1.347", "H 1.982 -1.349 0.738"], "the reactants' complex": ["C 2.086 -0.521 1.197", "N 1.845 0.106 -0.134", "Si 1.711 -1.065 -1.569", "N 0.536 -2.216 -1.217", "N 1.182 0.051 -2.770", "N 3.201 -1.810 -1.848", "O -0.494 1.531 0.005", "P -1.711 1.003 -0.728", "O -1.907 -0.542 -0.346", "O -1.407 0.915 -2.290", "O -2.989 1.768 -0.546", "O -3.545 2.614 1.986", "O -1.619 -1.015 2.242", "O -1.025 1.604 2.702", "H 2.182 0.266 1.955", "H 1.236 -1.168 1.442", "H 3.007 -1.117 1.164", "H -0.474 0.592 -2.492", "H 0.771 -3.172 -0.965", "H -0.393 -1.937 -0.903", "H 1.096 -0.334 -3.713", "H 1.683 0.941 -2.835", "H 3.524 -2.604 -1.298", "H 3.975 -1.309 -2.278", "H 0.960 0.682 -0.076", "H -1.835 -0.736 0.640", "H 2.594 0.786 -0.319", "H -4.296 2.093 2.308", "H -3.395 2.302 1.056", "H -2.451 -1.253 2.679", "H -1.413 -0.094 2.551", "H -0.710 1.642 1.766", "H -1.925 1.997 2.633"], "saddle 1": ["C -0.352 -2.795 -2.816", "N 0.761 -2.408 -1.898", "Si 0.413 -1.046 -0.641", "N 1.849 -1.160 0.247", "N -0.942 -1.625 0.252", "N -0.037 0.222 -1.707", "O -2.037 2.225 0.989", "P -0.893 1.469 1.818", "O -1.554 0.083 2.275", "O -0.629 2.300 3.038", "O 0.266 1.138 0.907", "O -2.720 0.958 -1.264", "O 1.769 3.325 3.737", "O 2.689 2.367 1.234", "H -0.022 -3.622 -3.456", "H -1.214 -3.110 -2.216", "H -0.628 -1.935 -3.436", "H 1.582 -2.154 -2.466", "H 2.705 -1.502 -0.185", "H 2.042 -0.462 0.960", "H -1.834 -1.650 -0.246", "H -0.803 -2.518 0.728", "H 0.198 1.154 -1.367", "H 0.221 0.136 -2.691", "H -2.314 1.750 0.151", "H -1.367 -0.620 1.572", "H 1.059 -3.245 -1.378", "H -1.830 0.599 -1.522", "H -3.262 0.177 -1.071", "H 0.873 2.971 3.492", "H 1.652 4.285 3.794", "H 2.530 2.780 2.109", "H 1.830 1.914 1.056"], "intermediate 1": ["C -2.315 1.061 2.030", "N -0.985 0.969 1.382", "Si -0.763 0.266 -0.449", "N -1.342 -1.300 0.050", "N -0.403 -0.433 -2.239", "N -1.688 1.542 -1.104", "O 3.070 0.716 -1.462", "P 2.368 0.035 -0.321", "O 2.230 -1.512 -0.717", "O 0.876 0.563 -0.232", "O 2.981 0.173 1.049", "O 0.811 -2.734 1.174", "O 1.142 -0.541 2.885", "O 1.442 1.474 -3.478", "H -2.217 1.504 3.031", "H -2.985 1.685 1.425", "H -2.756 0.061 2.130", "H -0.567 1.905 1.371", "H -0.002 -2.321 0.776", "H -1.689 -1.931 -0.671", "H -1.248 -0.670 -2.767", "H 0.170 -1.282 -2.199", "H -2.124 2.277 -0.556", "H -1.864 1.659 -2.097", "H 0.139 0.248 -2.803", "H -1.973 -1.356 0.847", "H 1.836 1.176 -4.311", "H 0.986 -2.147 1.942", "H -0.349 0.424 1.989", "H 1.786 -2.058 0.001", "H 1.887 -0.229 2.303", "H 2.095 1.214 -2.775", "H 1.451 -0.439 3.797"], "saddle 2": ["C 0.976 -2.571 0.345", "N 0.626 -1.131 0.395", "Si -1.111 -0.494 -0.177", "N -2.859 0.211 -0.785", "N -0.653 -0.738 -1.904", "N -1.917 -1.531 0.890", "O 0.397 1.536 -2.030", "P -0.305 2.289 -0.832", "O -1.618 2.884 -1.272", "O -0.636 1.071 0.196", "O 0.661 3.205 -0.127", "O 1.086 0.026 3.017", "O 2.722 0.336 -1.163", "O 2.159 2.266 1.885", "H 0.802 -2.972 -0.662", "H 2.037 -2.703 0.602", "H 0.368 -3.136 1.062", "H 1.347 -0.615 -0.140", "H -3.449 0.454 0.018", "H -3.410 -0.428 -1.368", "H -1.414 -0.873 -2.574", "H 0.043 -1.461 -2.097", "H -1.450 -2.167 1.530", "H -2.927 -1.580 0.983", "H -0.092 0.416 -2.125", "H -2.731 1.093 -1.304", "H 0.243 0.262 3.432", "H 1.439 0.877 2.652", "H 0.757 -0.789 1.368", "H 3.057 -0.221 -1.880", "H 1.985 0.853 -1.567", "H 1.599 2.619 1.138", "H 2.266 3.010 2.496"], "intermediate 2": ["C 0.890 1.289 2.385", "N 0.893 0.459 1.147", "Si -0.549 0.715 -0.009", "N 0.480 2.133 -0.878", "N -1.765 1.828 0.373", "N -1.529 -0.696 0.864", "O 0.015 -2.575 -0.559", "P -0.002 -1.727 -1.833", "O -1.144 -2.096 -2.765", "O -0.348 -0.193 -1.357", "O 1.363 -1.612 -2.495", "O 2.724 0.325 -1.199", "O -3.412 -1.444 -1.359", "O 1.474 -2.294 1.608", "H -0.011 1.061 2.968", "H 0.892 2.353 2.118", "H 1.783 1.055 2.978", "H 1.765 0.623 0.616", "H 0.692 2.945 -0.289", "H 1.379 1.750 -1.216", "H -2.616 1.586 0.873", "H 1.019 -2.476 0.735", "H -1.027 -1.590 0.725", "H -1.727 -0.567 1.860", "H -2.425 -0.832 0.367", "H -1.743 2.811 0.117", "H 2.423 -2.366 1.426", "H 3.646 0.370 -1.488", "H 2.304 -0.418 -1.718", "H -3.799 -0.673 -1.798", "H -2.627 -1.686 -1.919", "H -0.017 2.489 -1.701", "H 0.997 -0.545 1.422"], "saddle 3": ["C -1.155 -0.620 -2.787", "N -0.270 -0.747 -1.597", "Si -0.739 0.297 -0.041", "N -1.795 -1.227 0.509", "N -2.124 1.205 -0.462", "N 0.471 1.644 -0.687", "O 0.781 -1.220 3.045", "P 1.067 -0.214 1.948", "O 1.265 -0.873 0.556", "O -0.310 0.583 1.581", "O 2.121 0.815 2.305", "O -0.456 -3.354 2.012", "O 1.509 3.311 1.512", "O 3.109 0.194 -1.040", "H -0.780 -1.273 -3.586", "H -1.155 0.422 -3.125", "H -2.175 -0.914 -2.516", "H 2.538 -0.286 -0.380", "H -2.420 -0.935 1.268", "H -1.252 -2.024 0.897", "H -3.074 0.913 -0.255", "H 0.690 -0.530 -1.881", "H 0.602 2.392 0.017", "H 0.148 2.089 -1.553", "H 1.423 1.290 -0.879", "H -2.089 2.164 -0.791", "H -0.211 -1.736 -1.329", "H 0.207 -3.868 1.529", "H 0.056 -2.612 2.443", "H 0.883 3.672 2.156", "H 1.752 2.411 1.866", "H -2.400 -1.610 -0.226", "H 3.784 0.641 -0.509"], "intermediate 3": ["C -0.307 -0.773 -3.000", "N 0.277 -0.742 -1.638", "Si -0.500 0.421 -0.253", "N -1.668 -1.065 0.213", "N -1.788 1.143 -1.195", "N 0.728 1.811 -0.847", "O -0.023 -0.416 3.211", "P 0.420 0.533 2.128", "O 0.847 -0.257 0.789", "O -0.804 1.206 1.344", "O 1.447 1.557 2.540", "O -0.492 -2.937 2.252", "O 1.138 3.904 1.225", "O 1.882 -2.767 0.705", "H -0.258 0.231 -3.437", "H -1.357 -1.082 -2.937", "H 0.252 -1.480 -3.627", "H 1.616 -1.816 0.747", "H -2.071 -1.537 -0.603", "H -2.463 -0.718 0.759", "H -2.750 0.928 -0.942", "H 1.274 -0.517 -1.718", "H 0.350 4.335 1.586", "H 0.546 2.125 -1.805", "H 1.707 1.511 -0.816", "H -1.730 2.136 -1.409", "H 0.290 -1.700 -1.270", "H 0.347 -3.090 1.768", "H -0.339 -2.065 2.693", "H 0.683 2.647 -0.239", "H 1.259 3.088 1.780", "H -1.225 -1.795 0.799", "H 2.715 -2.820 1.196"], "saddle 4": ["C 0.334 1.771 -2.706", "N 1.476 1.368 -1.884", "Si 1.113 -0.245 0.542", "N 0.555 -1.031 2.146", "N 2.676 0.371 0.839", "N 0.244 1.391 0.946", "O -0.201 -0.638 -0.522", "P 0.433 -2.035 -1.093", "O -0.406 -3.201 -0.646", "O 1.707 -1.787 -0.145", "O 0.761 -1.958 -2.548", "O -2.835 -0.005 -0.783", "O -1.745 -2.666 1.630", "O -2.501 0.977 1.757", "H -0.351 0.919 -2.825", "H 0.603 2.134 -3.715", "H -0.225 2.574 -2.197", "H 2.137 2.140 -1.782", "H 0.408 -0.363 2.910", "H -0.329 -1.582 2.046", "H 3.479 -0.120 0.456", "H -2.777 0.671 0.859", "H -0.749 1.283 1.242", "H 0.251 1.958 0.092", "H 0.714 1.941 1.673", "H 2.859 1.368 0.917", "H -3.004 1.789 1.916", "H -1.871 -0.216 -0.778", "H -2.940 0.680 -1.460", "H -1.310 -2.957 0.784", "H -1.761 -3.454 2.192", "H 1.267 -1.691 2.478", "H 1.990 0.613 -2.339"], "the products' complex": ["C -3.061 -2.274 0.884", "N -1.799 -1.823 0.258", "Si 1.465 0.312 -0.795", "N 0.604 0.811 -2.469", "N 1.083 -1.329 -1.081", "N 2.283 -0.166 0.911", "O -0.481 -0.069 1.835", "P -0.582 1.342 1.243", "O -1.954 1.631 0.641", "O 0.446 1.374 -0.016", "O -0.090 2.423 2.197", "O -2.193 0.307 -1.651", "O 2.855 1.045 -1.362", "O 2.586 2.378 2.413", "H -2.830 -2.860 1.782", "H -3.651 -1.392 1.161", "H -3.628 -2.891 0.174", "H -1.238 -1.195 0.912", "H -0.412 0.631 -2.407", "H 0.966 0.321 -3.292", "H -1.205 -2.611 -0.018", "H 1.342 -2.089 -0.460", "H 2.633 0.671 1.409", "H 3.040 -0.854 0.863", "H 1.534 -0.542 1.511", "H 0.622 -1.669 -1.920", "H 2.921 3.105 1.867", "H -3.040 0.490 -2.081", "H -2.173 0.873 -0.821", "H 3.635 1.042 -0.790", "H -1.980 -1.249 -0.589", "H 0.714 1.812 -2.652", "H 1.590 2.442 2.344"], "saddle 5": ["C 2.686 1.011 -1.007", "N 1.701 0.022 -0.503", "Si 0.048 0.623 0.176", "N -0.687 0.772 -1.605", "N 0.143 2.334 0.286", "N 0.607 0.463 2.014", "O -2.166 -2.637 -0.639", "P -0.691 -2.276 -0.512", "O 0.104 -3.279 0.319", "O -0.658 -0.886 0.347", "O -0.024 -1.937 -1.847", "O -3.883 -0.651 -0.337", "O -2.325 1.059 1.117", "O 2.047 -2.009 1.599", "H 2.990 1.671 -0.186", "H 2.228 1.613 -1.801", "H 3.563 0.483 -1.404", "H 1.458 -0.652 -1.252", "H -1.693 0.969 -1.567", "H -0.571 -0.146 -2.076", "H -0.306 2.939 -0.394", "H 2.148 -0.581 0.209", "H 1.078 -0.444 2.174", "H -0.215 0.488 2.625", "H 1.243 1.197 2.341", "H 0.230 2.810 1.179", "H 2.699 -2.610 1.986", "H -3.238 -1.407 -0.489", "H -4.078 -0.304 -1.220", "H -2.940 0.482 0.595", "H -2.593 1.969 0.919", "H -0.262 1.495 -2.194", "H 1.358 -2.582 1.147"], "intermediate 4": ["C 2.654 0.929 -0.887", "N 1.539 0.008 -0.580", "Si -0.077 0.643 0.336", "N -0.779 1.197 -1.385", "N 0.442 2.294 0.696", "N 0.606 0.019 2.041", "O -2.528 -2.250 -0.994", "P -1.012 -2.028 -0.997", "O -0.229 -3.271 -0.575", "O -0.739 -0.928 0.145", "O -0.500 -1.418 -2.306", "O -3.749 -0.338 0.309", "O -1.750 1.020 1.159", "O 1.741 -2.491 1.036", "H 3.063 1.336 0.046", "H 2.289 1.758 -1.507", "H 3.445 0.392 -1.429", "H 1.206 -0.430 -1.453", "H -1.733 1.562 -1.324", "H -0.801 0.360 -2.006", "H 0.561 2.948 -0.074", "H 1.901 -0.797 -0.045", "H 1.007 -0.927 1.947", "H -0.157 -0.052 2.721", "H 1.323 0.611 2.470", "H 1.202 2.443 1.354", "H 1.032 -2.870 0.436", "H -3.315 -1.082 -0.226", "H -4.302 0.151 -0.320", "H -2.586 0.517 0.829", "H -1.935 1.965 1.279", "H -0.221 1.916 -1.855", "H 2.401 -3.187 1.157"], "saddle 6": ["C 2.750 0.836 -0.801", "N 1.608 -0.032 -0.444", "Si -0.199 0.735 -0.073", "N -0.640 0.414 -1.937", "N 0.206 2.429 -0.430", "N 0.348 0.954 1.787", "O -2.388 -2.605 -0.054", "P -0.868 -2.348 -0.202", "O -0.047 -3.279 0.686", "O -0.648 -0.876 0.366", "O -0.429 -2.350 -1.665", "O -3.655 -0.499 0.179", "O -1.912 1.168 0.325", "O 1.700 -1.729 2.015", "H 2.928 1.557 0.006", "H 2.525 1.384 -1.724", "H 3.655 0.229 -0.950", "H 1.492 -0.740 -1.178", "H -1.573 0.762 -2.174", "H -0.634 -0.616 -2.112", "H 0.443 2.670 -1.390", "H 1.858 -0.596 0.384", "H 0.760 0.083 2.152", "H -0.466 1.166 2.370", "H 1.029 1.700 1.953", "H 0.868 2.911 0.174", "H 2.447 -2.253 2.337", "H -4.153 -0.524 1.011", "H -3.129 -1.446 0.088", "H -2.822 0.350 0.262", "H -2.148 2.075 0.081", "H 0.010 0.844 -2.601", "H 1.085 -2.373 1.559"], "intermediate 5": ["C 1.340 -1.812 -2.234", "N 0.746 -0.609 -1.611", "Si -0.159 -0.722 0.161", "N -0.815 -0.663 2.000", "N 1.668 -0.566 0.924", "N -1.836 -0.784 -0.523", "O -0.121 2.049 2.362", "P -0.171 2.361 0.884", "O 0.897 3.284 0.351", "O -0.168 1.031 0.054", "O -1.587 3.033 0.519", "O 2.699 1.606 -0.829", "O 0.067 -2.431 0.307", "O -3.384 1.063 0.758", "H 2.114 -2.222 -1.574", "H 1.789 -1.554 -3.203", "H 0.564 -2.572 -2.386", "H 0.058 -0.217 -2.260", "H -1.818 -0.860 2.031", "H -0.365 -1.356 2.603", "H 2.224 0.148 0.429", "H 2.175 -1.453 0.863", "H -2.242 -1.715 -0.619", "H -2.868 0.322 0.289", "H -1.942 -0.327 -1.429", "H 1.684 -0.294 1.911", "H -4.201 1.170 0.250", "H 2.115 2.300 -0.424", "H 3.590 1.983 -0.845", "H -0.517 -2.964 -0.247", "H 1.466 0.123 -1.548", "H -0.668 0.276 2.417", "H -2.335 2.372 0.619"], "saddle 7": ["C -0.170 -2.916 2.117", "N 0.479 -1.604 2.219", "Si -0.098 0.065 0.096", "N 0.519 1.466 1.281", "N -1.640 0.033 0.917", "N -0.663 -1.478 -0.973", "O 1.174 3.082 -0.923", "P 0.165 2.451 -1.848", "O 0.869 2.013 -3.221", "O -0.310 1.064 -1.234", "O -1.058 3.248 -2.203", "O -3.068 2.254 -0.400", "O 1.514 -0.406 -0.156", "O 2.686 0.153 -2.564", "H 0.334 -3.517 1.345", "H -1.220 -2.784 1.812", "H -0.160 -3.492 3.059", "H 0.027 -1.050 2.949", "H 1.184 1.130 1.982", "H 1.003 2.169 0.688", "H -2.229 -0.792 0.827", "H 1.447 -1.724 2.528", "H -0.592 -2.368 -0.470", "H -1.630 -1.406 -1.307", "H -0.070 -1.566 -1.803", "H -1.675 0.336 1.888", "H 2.644 -0.636 -3.125", "H -2.601 1.496 0.024", "H -2.416 2.616 -1.038", "H 2.313 -0.128 -1.691", "H 1.870 -1.015 0.504", "H -0.219 1.970 1.782", "H 1.588 1.335 -3.064"]}, "run_times": ["search by a learned potential (OrbMol-v2) plus a model of solvation (33 atoms): 1,221 s on 32 vCPUs (AMD EPYC).", "convergence of saddles, with the descents to their ends, by B3LYP-D4 in C-PCM water, in PySCF, 14 runs (33 atoms): 236 to 1,859 s each on 16 vCPUs (AMD EPYC, Intel Xeon).", "relaxation of the lowest candidates by B3LYP-D4 in C-PCM water, in PySCF, 8 runs (33 atoms): 330 to 1,483 s each on 16 vCPUs (AMD EPYC, Intel Xeon).", "vibrations by B3LYP-D4 in C-PCM water, in PySCF, 14 runs (33 atoms): 846 to 1,323 s each on 32 vCPUs (AMD EPYC, Intel Xeon).", "def2-TZVPD single points in PySCF, in four functionals in SMD water, and in ωB97M-V also in C-PCM and a vacuum, 17 runs (33 atoms): 808 to 1,398 s each on 8 vCPUs (AMD EPYC, Intel Xeon).", "search by a learned potential (OrbMol-v2) plus a model of solvation, 3 runs (16 to 17 atoms): 112 to 428 s each on 16 vCPUs (AMD EPYC, Intel Xeon).", "relaxation of the lowest candidates by B3LYP-D4 in C-PCM water, in PySCF, 4 runs (7 to 17 atoms): 12 to 276 s each on 4 vCPUs (AMD EPYC).", "vibrations by B3LYP-D4 in C-PCM water, in PySCF, 3 runs (16 to 17 atoms): 132 to 262 s each on 16 vCPUs (AMD EPYC, Intel Xeon).", "search by a learned potential (OrbMol-v2) plus a model of solvation, 2 runs (7 to 8 atoms): 16 to 161 s each on 4 vCPUs (AMD EPYC).", "vibrations by B3LYP-D4 in C-PCM water, in PySCF, 2 runs (7 to 8 atoms): 26 to 79 s each on 4 vCPUs (AMD EPYC).", "relaxation of the lowest candidates by B3LYP-D4 in C-PCM water, in PySCF (17 atoms): 192 s on 8 vCPUs (Intel Xeon).", "def2-TZVPD single points in PySCF, in four functionals in SMD water, and in ωB97M-V also in C-PCM and a vacuum, 5 runs (7 to 17 atoms): 30 to 296 s each on 4 vCPUs (AMD EPYC)."]}